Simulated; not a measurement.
{"formula": "Cs2ReBr5Cl", "space_group": "I4mm", "property": "altermagnetism and spin splitting", "method": {"name": "r²SCAN+rVV10", "program": "dft", "known_error": "Its classing of a given order agreed with a second analysis for all 137 antiferromagnets in our tests, so it is as sure as the calculated order and structure."}, "notes": ["The values leave out spin–orbit coupling.", "The remaining notes are on the crystal's structure and ground state.", "Without a U, the gap in r²SCAN+rVV10 of a compound with moments on an open d shell can be several times too narrow.", "With spin–orbit coupling a gap in r²SCAN+rVV10 is usually too narrow, so it needn't be nearer the real one than the gap without.", "The magnetic orders were compared without spin–orbit coupling, which is strong on Re, and can change which is lowest.", "r²SCAN+rVV10 can choose the wrong magnetic order, or give one to a crystal that really has none."], "values": {"is_altermagnet": false, "largest_spin_moment_within_a_sphere_μB": 1.83}, "structure": {"cell": {"a": 7.463, "c": 10.616}, "sites": [["Cs", "4b", 0, 0.5, 0], ["Re", "2a", 0, 0, 0.2508], ["Br", "2a", 0, 0, 0.0131], ["Br", "8c", 0.2392, 0.2392, 0.2503], ["Cl", "2a", 0, 0, 0.474]], "relaxed_in": "r²SCAN+rVV10", "starting_structure": "a calculated one from the Alexandria database"}, "ground_state": {"method": "r²SCAN+rVV10", "program": "dft", "energy_above_hull_meV_per_atom": 3, "magnetic_order": "antiferromagnetic"}, "notes_on_the_results": {"notes": ["In the calculated order, spins are opposed in all of the Re–Re pairs at 7.46 Å and in half at 7.48 Å. The real crystal's pattern can be another.", "It isn't an altermagnet, since a translation takes one spin's atoms to the other's, which makes the two spins' bands the same at every k-point. None of the orders that were searched is one."]}}